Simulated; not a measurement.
{"material": "Hf0.5Zr0.5O2 with Si on 3.12% of the cation sites and uncompensated vacancies on 3.12% of the O sites, stress-free", "series": ["Hf0.5Zr0.5O2 with 1 Si on cation sites and n uncompensated anion vacancies, in a cell of 32 formula units, stress-free: the number n changes", "Fluorite oxides with 1 Si on cation sites and 2 uncompensated anion vacancies, in a cell of 32 formula units, stress-free: the host changes", "Hf0.5Zr0.5O2 with n Si on cation sites and 2 uncompensated anion vacancies, in a cell of 32 formula units, stress-free: the number n changes"], "method": "Plane-wave PAW DFT in our DFT code, with static nuclei, in a neutral periodic cell of 32 formula units, Zr16Hf15SiO62. Structures were searched with the learned potential PET-MAD, which also proposed the steps, and relaxed on r²SCAN+rVV10's forces at the k-point (¼, ¼, ¼). Values in r²SCAN, PBEsol and LDA are each relaxed again in that functional, on its own lattice, and HSE06's are single points on the r²SCAN+rVV10 structures. Energies, gaps and charges are taken on four k-points that include Γ, after a search for lower electronic states, which also tries spin in the main method, and in the others if the gap is narrow. A gap is between the last filled and the first empty level there, a defect's included. The smooth cutoff is centred at 570 eV, or 510 eV in HSE06. The cell's edges are free and its angles held, but for the monoclinic phase's own. The polar phase's long axis is a, its polar and spacer layers alternate along b, and its polar axis is c. Space groups are those of the pure oxides. Each phase was tested for a plateau by relaxing its atoms further, towards 0.001 eV/Å, and then its cell if they moved, and any fall of over 0.5 meV per formula unit was kept. The cations are in one fixed quasi-random arrangement. Coordinations are Hoppe's effective ones, with their weighted bond lengths. Uncompensated vacancies were put in one at a time, and r²SCAN+rVV10 tried each on every distinct site of each stress-free phase. The search for the tetragonal phase leans against forms in which Hf and Zr lose their eighth bond, and of two searches for a sevenfold phase, one that keeps it whole is preferred to one that half collapses. Two cells' levels are lined up by the mean electrostatic potential at their O atoms. There is no vibrational, surface or interface energy.", "known_errors": ["The checks against measurements give mean differences, for r²SCAN+rVV10 unless another method is named. Our marks were set beforehand. A value's is in brackets, and changes between compositions or stresses have to be within 50% of their size, with 80% going the right way.", "The polar phase's lattice constants, against measured ones of HfO2 with Ce, Y or Zr and of ZrO2: 0.6% off on 16 values (mark 1%). This met our marks.", "The HSE06 gap, against a film of Hf0.5Zr0.5O2: 6% too high on 1 value (mark 10%). This met our marks.", "The tetragonal phase's energy over the monoclinic's at 0 K, against the heats of that change in hot HfO2 and ZrO2: 28% too high on 2 values (mark 30%); the change is 98% off. This missed our marks.", "Whether the dopants with which one lab found a high remanent polarisation (Y, La, Sr, Ba, Nd, Sm and Er) favour polar over monoclinic HfO2, at 6.25%, more than those with a low one (Al, Ga, In, Mg, Co and Ni): 42 of 42 pairs go the right way. This met our marks. The order within either group wasn't tested.", "Which way HfO2's phases move with more Y, Sr, Ba, Mg or Ce, against experiment: 5 of 6 go the right way. This met our marks. The wrong one is Mg's.", "Other dopants weren't checked, nor the effects of vacancies or strain.", "VASP's r²SCAN+rVV10 differs by 6% on 23 energies (of 36 meV per formula unit on average).", "In undoped crystals, on 33 energies (of 47 meV per formula unit on average), the differences from the RPA are 6% for r²SCAN+rVV10, 33% for r²SCAN, 13% for PBEsol, 35% for LDA and 50% for HSE06.", "A doped cell's stress-free phases are searched twice, the second time harder. So a lower form may remain.", "Another quasi-random arrangement of the dopants changed 84 energies between phases by 24% on average, and 28 meV per formula unit at most."], "doubts": ["Some of these results are doubtful; see the notes after them."], "energy_over_the_polar_phase_meV_per_formula_unit": {"monoclinic (P2₁/c)": {"r²SCAN+rVV10": -19.6, "r²SCAN": -36.2, "PBEsol": -34.9, "LDA": -23.3, "HSE06": -46.2, "methods_agree_on_the_sign": "yes"}, "antipolar orthorhombic (Pbca)": {"r²SCAN+rVV10": -3.5, "r²SCAN": 1.3, "PBEsol": -0.2, "LDA": -3.4, "HSE06": 5.3, "methods_agree_on_the_sign": "no"}, "tetragonal (P4₂/nmc)": {"r²SCAN+rVV10": 18.3, "r²SCAN": 19.4, "PBEsol": 24.8, "LDA": 11.3, "HSE06": 20.6, "methods_agree_on_the_sign": "yes"}}, "lowest_of_these": {"r²SCAN+rVV10": "monoclinic", "r²SCAN": "monoclinic", "PBEsol": "monoclinic", "LDA": "monoclinic", "HSE06": "monoclinic"}, "changes": {"from": "Hf0.5Zr0.5O2 with Si on 3.12% of the cation sites, stress-free", "the monoclinic (P2₁/c) phase's energy over the polar phase's, in meV per formula unit": {"r²SCAN+rVV10": 14.1, "r²SCAN": 16.0, "PBEsol": 18.6, "LDA": 17.5, "HSE06": 19.8, "methods_agree_on_the_sign": "yes"}, "the antipolar orthorhombic (Pbca) phase's energy over the polar phase's, in meV per formula unit": {"r²SCAN+rVV10": -2.9, "r²SCAN": -1.8, "PBEsol": 0.0, "LDA": -1.4, "HSE06": 0.9, "methods_agree_on_the_sign": "too close to tell"}, "the tetragonal (P4₂/nmc) phase's energy over the polar phase's, in meV per formula unit": {"r²SCAN+rVV10": 12.8, "r²SCAN": 17.2, "PBEsol": 17.1, "LDA": 15.6, "HSE06": 15.8, "methods_agree_on_the_sign": "yes", "note": "The other case's record lists a doubt on this."}, "the polar phase's gap, in eV": {"r²SCAN+rVV10": -2.85, "r²SCAN": -2.88, "PBEsol": -2.56, "LDA": -2.58, "HSE06": -3.44, "methods_agree_on_the_sign": "yes"}, "the polar phase's last filled and first empty levels, in eV": {"HSE06": [3.28, -0.16]}}, "phases": {"polar orthorhombic (Pca2₁)": {"search": "The last vacancy had 63 distinct sites, and r²SCAN+rVV10 refined 6.", "r²SCAN+rVV10": {"a_b_c_A": [5.252, 5.02, 5.067], "volume_per_cation_site_A3": 33.39, "by_element": {"Si": {"coordination": 2.0, "bond_A": 1.793, "bader_charge_e": 0.84}, "Hf": {"coordination": 6.6, "bond_A": 2.129, "bader_charge_e": 2.71}, "Zr": {"coordination": 6.6, "bond_A": 2.142, "bader_charge_e": 2.67}, "O": {"coordination": 3.3, "bond_A": 2.127, "bader_charge_e": -1.36}}, "mean_anion_shifts_from_fluorite_A": {"tetragonal_along_a": 0.339, "polar_along_c": 0.26, "antipolar_along_c": 0.287}, "rms_shift_from_the_pure_phase_A": 0.13}, "r²SCAN": {"a_b_c_A": [5.268, 5.033, 5.082]}, "PBEsol": {"a_b_c_A": [5.241, 5.013, 5.059]}, "LDA": {"a_b_c_A": [5.195, 4.975, 5.016]}, "gap_eV": {"r²SCAN+rVV10": 1.6, "r²SCAN": 1.56, "PBEsol": 1.33, "LDA": 1.33, "HSE06": 2.15}, "lowest_sites_found": [{"what": "anion vacancy", "bonded_sites": ["Hf", "Si", "Zr"], "nearest_dopant_A": 2.2, "nearest_vacancy_A": 3.0}, {"what": "anion vacancy", "bonded_sites": ["Hf", "Si", "Zr"], "nearest_dopant_A": 2.0, "nearest_vacancy_A": 3.0}]}, "monoclinic (P2₁/c)": {"search": "The last vacancy had 63 distinct sites, and r²SCAN+rVV10 refined 6.", "r²SCAN+rVV10": {"a_b_c_A": [5.267, 5.115, 5.202], "angles_deg": [90.0, 90.0, 99.7], "volume_per_cation_site_A3": 34.54, "by_element": {"Si": {"coordination": 3.0, "bond_A": 1.712, "bader_charge_e": 1.95}, "Hf": {"coordination": 6.7, "bond_A": 2.125, "bader_charge_e": 2.71}, "Zr": {"coordination": 6.4, "bond_A": 2.135, "bader_charge_e": 2.6}, "O": {"coordination": 3.3, "bond_A": 2.115, "bader_charge_e": -1.36}}}, "r²SCAN": {"a_b_c_A": [5.311, 5.143, 5.194], "angles_deg": [90.0, 90.0, 100.0]}, "PBEsol": {"a_b_c_A": [5.273, 5.116, 5.19], "angles_deg": [90.0, 90.0, 100.1]}, "LDA": {"a_b_c_A": [5.213, 5.068, 5.16], "angles_deg": [90.0, 90.0, 99.9]}, "gap_eV": {"r²SCAN+rVV10": 0.98, "r²SCAN": 1.0, "PBEsol": 0.73, "LDA": 0.68, "HSE06": 1.47}, "last_filled_and_first_empty_levels'_shifts_from_the_polar_phase_eV": {"HSE06": [0.32, -0.36]}, "lowest_sites_found": [{"what": "anion vacancy", "bonded_sites": ["Si", "Zr", "Zr", "Zr"], "nearest_dopant_A": 2.2, "nearest_vacancy_A": 2.6}, {"what": "anion vacancy", "bonded_sites": ["Hf", "Si", "Zr", "Zr"], "nearest_dopant_A": 2.1, "nearest_vacancy_A": 2.6}]}, "antipolar orthorhombic (Pbca)": {"search": "The last vacancy had 63 distinct sites, and r²SCAN+rVV10 refined 6.", "r²SCAN+rVV10": {"a_b_c_A": [5.244, 5.009, 5.036], "volume_per_cation_site_A3": 33.07, "by_element": {"Si": {"coordination": 3.0, "bond_A": 1.727, "bader_charge_e": 1.99}, "Hf": {"coordination": 6.8, "bond_A": 2.133, "bader_charge_e": 2.72}, "Zr": {"coordination": 6.5, "bond_A": 2.143, "bader_charge_e": 2.61}, "O": {"coordination": 3.3, "bond_A": 2.119, "bader_charge_e": -1.36}}}, "r²SCAN": {"a_b_c_A": [5.253, 5.025, 5.052]}, "PBEsol": {"a_b_c_A": [5.237, 5.002, 5.028]}, "LDA": {"a_b_c_A": [5.198, 4.962, 4.983]}, "gap_eV": {"r²SCAN+rVV10": 1.03, "r²SCAN": 0.93, "PBEsol": 0.74, "LDA": 0.72, "HSE06": 1.42}, "last_filled_and_first_empty_levels'_shifts_from_the_polar_phase_eV": {"HSE06": [0.35, -0.38]}, "lowest_sites_found": [{"what": "anion vacancy", "bonded_sites": ["Si", "Zr", "Zr", "Zr"], "nearest_dopant_A": 2.2, "nearest_vacancy_A": 2.6}, {"what": "anion vacancy", "bonded_sites": ["Hf", "Si", "Zr", "Zr"], "nearest_dopant_A": 2.2, "nearest_vacancy_A": 2.6}]}, "tetragonal (P4₂/nmc)": {"search": "The last vacancy had 63 distinct sites, and r²SCAN+rVV10 refined 6.", "r²SCAN+rVV10": {"a_b_c_A": [5.169, 5.056, 5.049], "volume_per_cation_site_A3": 32.99, "by_element": {"Si": {"coordination": 4.0, "bond_A": 1.673, "bader_charge_e": 3.3}, "Hf": {"coordination": 6.5, "bond_A": 2.131, "bader_charge_e": 2.73}, "Zr": {"coordination": 6.4, "bond_A": 2.153, "bader_charge_e": 2.55}, "O": {"coordination": 3.2, "bond_A": 2.111, "bader_charge_e": -1.37}}, "rms_shift_from_the_pure_phase_A": 0.16, "share_of_Hf_and_Zr_with_eight_bonds_of_those_that_vacancies_allow": 1}, "r²SCAN": {"a_b_c_A": [5.219, 5.067, 5.075]}, "PBEsol": {"a_b_c_A": [5.151, 5.05, 5.043]}, "LDA": {"a_b_c_A": [5.082, 5.013, 5.005]}, "gap_eV": {"r²SCAN+rVV10": 1.08, "r²SCAN": 1.02, "PBEsol": 0.82, "LDA": 0.72, "HSE06": 1.62}, "last_filled_and_first_empty_levels'_shifts_from_the_polar_phase_eV": {"HSE06": [0.38, -0.15]}, "lowest_sites_found": [{"what": "anion vacancy", "bonded_sites": ["Zr", "Zr", "Zr", "Zr"], "nearest_dopant_A": 4.1, "nearest_vacancy_A": 2.6}, {"what": "anion vacancy", "bonded_sites": ["Hf", "Zr", "Zr", "Zr"], "nearest_dopant_A": 5.4, "nearest_vacancy_A": 2.6}]}, "non-polar orthorhombic (Pbcn)": {"not_found": "The Pbcn phase wasn't found with fewer vacancies, so there was no cell to put these in."}}, "r²SCAN+rVV10_structure_of_the_polar_phase": {"cell_A": [[10.504, 0.0, 0.0], [0.0, 10.039, 0.0], [0.0, 0.0, 10.134]], "fractional_positions": {"Si": "0.0459 0.9562 0.0483", "Hf": "0.0161 0.0139 0.4939; 0.9817 0.2407 0.7506; 0.0142 0.5069 0.4980; 0.9835 0.7432 0.2489; 0.2664 0.2440 0.4969; 0.2662 0.7432 0.4998; 0.4823 0.2432 0.2482; 0.4830 0.2434 0.7488; 0.5142 0.5081 0.9975; 0.5161 0.5106 0.5009; 0.4821 0.7410 0.2510; 0.7359 0.0152 0.7481; 0.7653 0.2394 0.9967; 0.7671 0.2439 0.4978; 0.7570 0.7446 0.0100", "Zr": "0.9787 0.2356 0.2403; 0.0145 0.5136 0.9977; 0.9878 0.7432 0.7383; 0.2386 0.0080 0.2521; 0.2281 0.0178 0.7496; 0.2603 0.2400 0.9956; 0.2321 0.5081 0.2493; 0.2332 0.5085 0.7482; 0.2671 0.7395 0.9993; 0.5146 0.0120 0.9980; 0.5167 0.0122 0.5001; 0.4834 0.7448 0.7489; 0.7332 0.0138 0.2455; 0.7332 0.5077 0.2508; 0.7355 0.5118 0.7522; 0.7658 0.7457 0.4988", "O": "0.1206 0.1086 0.1091; 0.1188 0.1480 0.3654; 0.1309 0.1472 0.6149; 0.1295 0.1680 0.8605; 0.0669 0.4040 0.1722; 0.1820 0.4126 0.4314; 0.0644 0.4138 0.6799; 0.1858 0.4211 0.9343; 0.1298 0.6488 0.1267; 0.1146 0.6454 0.3743; 0.1328 0.6474 0.6220; 0.1148 0.6546 0.8739; 0.1834 0.9120 0.4310; 0.0643 0.9166 0.6793; 0.1756 0.9161 0.9450; 0.3808 0.1060 0.1241; 0.3686 0.1083 0.3753; 0.3811 0.1094 0.6247; 0.3676 0.1043 0.8745; 0.3092 0.3336 0.1846; 0.4333 0.3433 0.4295; 0.3161 0.3424 0.6768; 0.4298 0.3404 0.9287; 0.3819 0.6044 0.1240; 0.3655 0.6074 0.3745; 0.3830 0.6089 0.6228; 0.3674 0.6058 0.8735; 0.3132 0.8367 0.1838; 0.4329 0.8422 0.4304; 0.3125 0.8422 0.6832; 0.4321 0.8409 0.9325; 0.6271 0.1499 0.1223; 0.6173 0.1495 0.3728; 0.6328 0.1510 0.6241; 0.6127 0.1467 0.8734; 0.5614 0.4130 0.1798; 0.6819 0.4132 0.4308; 0.5648 0.4148 0.6827; 0.6820 0.4138 0.9309; 0.6299 0.6459 0.1264; 0.6143 0.6481 0.3761; 0.6346 0.6471 0.6263; 0.6142 0.6488 0.8787; 0.5653 0.9094 0.1794; 0.6845 0.9158 0.4345; 0.5652 0.9155 0.6836; 0.6930 0.9148 0.9323; 0.8733 0.1052 0.1227; 0.8678 0.1062 0.3732; 0.8828 0.1077 0.6189; 0.8552 0.1247 0.8617; 0.8143 0.3423 0.1762; 0.9314 0.3422 0.4228; 0.8161 0.3472 0.6718; 0.9278 0.3531 0.9223; 0.8813 0.6077 0.1252; 0.8671 0.6086 0.3736; 0.8846 0.6075 0.6233; 0.8660 0.6350 0.8767; 0.8135 0.8374 0.1896; 0.9365 0.8412 0.4310; 0.8187 0.8442 0.6836"}}, "notes_on_the_results": {"doubts": ["In the antipolar phase our DFT code warned of no_initial_moments.", "Of the Hf and Zr that could have eight bonds in the tetragonal cell, fewer keep them in r²SCAN (52%) than in r²SCAN+rVV10 (100%). So that cell has distorted there, and part of the difference between the functionals is one of structure."]}, "run_times": ["one phase's search with PET-MAD, and its r²SCAN+rVV10 relaxations in our DFT code, 5 runs (96 atoms): 206 to 605 s each on 4 vCPUs (AMD EPYC).", "one phase's search with PET-MAD, and its r²SCAN+rVV10 relaxations in our DFT code, 5 runs (96 atoms): 217 to 406 s each on 8 vCPUs (AMD EPYC).", "r²SCAN+rVV10 single points in our DFT code with a vacancy on each distinct site, and relaxations with steps from PET-MAD, 9 runs (94 to 95 atoms): 2,454 to 6,644 s each on 8 vCPUs (AMD EPYC, Intel Xeon).", "tighter r²SCAN+rVV10 relaxations of the phases in our DFT code, 4 runs (94 atoms): 99 to 231 s each on 8 vCPUs (Intel Xeon).", "r²SCAN+rVV10 single points in our DFT code, with a search for lower electronic states and Bader charges (94 atoms): 7,161 s on 8 vCPUs (AMD EPYC).", "the phases, bands and saddle relaxed again in r²SCAN, in our DFT code, with steps from PET-MAD (94 atoms): 10,844 s on 8 vCPUs (AMD EPYC 9755).", "tighter r²SCAN relaxations of the phases in our DFT code (94 atoms): 335 s on 8 vCPUs (AMD EPYC 9755).", "r²SCAN single points in our DFT code, with a search for lower electronic states (94 atoms): 878 s on 8 vCPUs (AMD EPYC 9755).", "the phases, bands and saddle relaxed again in PBEsol, in our DFT code, with steps from PET-MAD (94 atoms): 9,686 s on 8 vCPUs (Intel Xeon).", "tighter PBEsol relaxations of the phases in our DFT code (94 atoms): 423 s on 8 vCPUs (Intel Xeon).", "PBEsol single points in our DFT code, with a search for lower electronic states (94 atoms): 246 s on 8 vCPUs (Intel Xeon).", "the phases, bands and saddle relaxed again in LDA, in our DFT code, with steps from PET-MAD (94 atoms): 13,853 s on 8 vCPUs (Intel Xeon).", "tighter LDA relaxations of the phases in our DFT code (94 atoms): 430 s on 8 vCPUs (Intel Xeon).", "LDA single points in our DFT code, with a search for lower electronic states (94 atoms): 611 s on 8 vCPUs (Intel Xeon).", "HSE06 single points in our DFT code, with a search for lower electronic states (94 atoms): 250 s on one H100.", "r²SCAN+rVV10 single points in our DFT code, with a search for lower electronic states (94 atoms): 203 s on 8 vCPUs (AMD EPYC 9755)."]}